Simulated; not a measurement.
{"formula": "Tl2HfBr5Cl", "space_group": "I4mm", "property": "orbital make-up of the electronic states", "method": {"name": "r²SCAN+rVV10, with Löwdin's projections of the states", "program": "our DFT code", "known_error": "In our tests on 61 crystals, our DFT code and VASP agreed within 0.05 eV on a centre and 1 point on a share nine times in ten, but another choice of orbitals often changes a share by 10 to 60% of itself, and typically moves a centre by 0.1 eV, or by 0.3 for an early metal's d and 0.7 for a metal's p."}, "notes": ["Our DFT code projects the states on free atoms' orbitals, made orthogonal by Löwdin's method, and our own script averages over energy, so counts and shares are approximate.", "A shell's centre is the mean energy of the middle 80% of its filled states, over all its element's atoms, and its marks are the means around their 10% and 90% points. Its count includes its share of the bonds, so a formally empty shell has one too.", "Energies are from the valence-band top, and states are counted down to −17 eV. A shell may have gaps between its marks, so its centre is a mean and needn't be a level. Weight in a distant band can pull a mark far out, and the centre too.", "The shares of the highest filled and the lowest empty state are means over any states that are degenerate with them. Those within 0.3 eV can differ, since a flatter band nearby can outweigh that state.", "The rest of the states lies in shells that aren't named, such as most elements' outer s, or in no orbital, as between the atoms. Most metals' empty p shells aren't projected on, so their neighbours' counts and shares take in part of that weight.", "These states are calculated without spin–orbit coupling, which would split Br 4p, Hf 5d and Tl 6p.", "The remaining notes are on the crystal's structure and ground state.", "The gap of a halide in r²SCAN+rVV10 is typically 25 to 35% too narrow, by our tests.", "With spin–orbit coupling a gap in r²SCAN+rVV10 is usually too narrow, so it needn't be nearer the real one than the gap without."], "caution": "The crystal's structure or ground state is in some doubt; see the notes after the results.", "values": {"filled_shells": {"Tl 6s": {"electrons_per_atom": 2.0, "centre_eV": -3.47, "lower_mark_eV": -4.4, "upper_mark_eV": -1.0}, "Tl 6p": {"electrons_per_atom": 0.7, "centre_eV": null, "lower_mark_eV": null, "upper_mark_eV": -0.9}, "Hf 5d": {"electrons_per_atom": 2.5, "centre_eV": null, "lower_mark_eV": null, "upper_mark_eV": -1.5}, "Br 4p": {"electrons_per_atom": 5.3, "centre_eV": -1.54, "lower_mark_eV": -3.3, "upper_mark_eV": -0.4}, "Cl 3p": {"electrons_per_atom": 5.4, "centre_eV": -2.19, "lower_mark_eV": -3.6, "upper_mark_eV": -0.8}}, "shares_within_0.3_eV_of_the_valence_band_top_percent": {"Br 4p": 95, "Cl 3p": 3, "Tl 6p": 1, "the rest": 1}, "shares_within_0.3_eV_of_the_conduction_band_bottom_percent": {"Hf 5d": 71, "Tl 6p": 14, "Br 4p": 9, "Cl 3p": 2, "the rest": 4}, "shares_of_the_highest_filled_state_percent": {"Br 4p": 95, "Cl 3p": 4}, "shares_of_the_lowest_empty_state_percent": {"Hf 5d": 79, "Tl 6p": 12, "Br 4p": 6, "the rest": 3}}, "structure": {"cell": {"a": 7.383, "c": 10.113}, "sites": [["Tl", "4b", 0, 0.5, 0], ["Hf", "2a", 0, 0, 0.2509], ["Br", "2a", 0, 0, 0.9944], ["Br", "8c", 0.2494, 0.2494, 0.2465], ["Cl", "2a", 0, 0, 0.4902]], "relaxed_in": "r²SCAN+rVV10", "starting_structure": "a calculated one from the Alexandria database"}, "ground_state": {"method": "r²SCAN+rVV10", "program": "our DFT code", "energy_above_hull_meV_per_atom": 10, "magnetic_order": "none"}, "notes_on_the_results": {"notes": ["Part of Tl 6p lies far down, among the s bands, which pull its lower mark down to −14.1 eV, and can pull its centre too, which comes out at −4.37 eV, so neither is given as a value.", "Part of Hf 5d lies far down, among the s bands, which pull its lower mark down to −12.5 eV, and can pull its centre too, which comes out at −3.44 eV, so neither is given as a value.", "The remaining notes are on the crystal's structure and ground state.", "The crystal's relaxation moved far from the starting structure.", "The crystal's strongest bonds, judged by their lengths, formed layers before its relaxation, and now form a three-dimensional network."]}, "run_times": {"this_property": ["Our DFT code, r²SCAN+rVV10 single point with density of states (9 atoms, 5×5×5 k-mesh, 11×11×11 k-mesh for the density of states): 41 s on 16 vCPUs (Intel Xeon)."]}}